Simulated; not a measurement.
{"formula": "Y4GeTe2S", "space_group": "P2/m", "property": "optical response and colour of a metal", "method": {"name": "r²SCAN+rVV10", "program": "dft", "known_error": "In our tests on 21 metals, its reflectance near 633 nm missed the measured one by 4 percentage points in the median, but by 19 to 28 in copper, TiN and AuAl₂, and in an earlier test by 38 in VN."}, "notes": ["The spectrum is that of independent particles, without local fields or spin–orbit coupling. The free electrons' damping isn't calculated, but taken as 0.1 eV. The transitions between bands are smeared by 0.1 eV, and their lifetimes, which would smooth peaks and dips, are left out.", "A reflectance is a flat surface's at normal incidence, and the colour is that of its mirror reflection in daylight. They and ε are means over polarisations. The film is free-standing and has that mean ε, and the sunlight is AM1.5G. The sphere is far smaller than the wavelength, and a value for a range is a mean over photon energy.", "The lowest plasmon is taken as the first energy at which ε₁ rises through zero with an ε₂ under 2, or under 5 if that zero is sharp. The strongest peak of energy loss can lie far higher. Over 8 eV ε₁ often grazes zero, so the plasmon can be many eV wide, and another zero could have counted. Its energy hasn't been tested against measurement."], "values": {"unscreened_plasma_energy_of_free_electrons_eV": 3.44, "least_unscreened_plasma_energy_over_polarisations_eV": 2.49, "polarisation_of_plasmon_and_onset": "in the direction in which the crystal conducts best", "lowest_plasmon_eV": 16.3, "interband_onset_eV": null, "reflectance_percent": {"450 nm": 30, "550 nm": 31, "633 nm": 33, "650 nm": 33}, "permittivity_at_633_nm": {"ε1": 4.2, "ε2": 8.6}, "interband_ε2": {"0.5 eV": 14, "0.75 eV": 8.0, "1 eV": 4.0, "1.25 eV": 6.4, "1.5 eV": 8.0, "2 eV": 8.2, "3 eV": 7.1, "5 eV": 8.6}, "colour_CIELAB": {"L*": 62, "a*": 2, "b*": 2, "C*": 3}, "sunlight_absorbed_by_an_opaque_piece_percent": 60, "daylight_through_a_10_nm_film_percent": 48, "width_of_hyperbolic_range_eV": 0.33, "absorption_of_a_small_sphere_in_water_um2_per_um3": {"400 to 700 nm": 16, "700 to 1350 nm": 12}, "mean_interband_ε2_from_800_to_2500_nm": 7.4}, "structure": {"cell": {"a": 7.154, "b": 4.154, "c": 7.416, "beta": 108.95}, "sites": [["Y", "2m", 0.2621, 0, 0.7872], ["Y", "2n", 0.2379, 0.5, 0.2171], ["Ge", "1a", 0, 0, 0], ["Te", "1f", 0, 0.5, 0.5], ["Te", "1g", 0.5, 0, 0.5], ["S", "1e", 0.5, 0.5, 0]], "relaxed_in": "r²SCAN+rVV10", "starting_structure": "a calculated one from the Alexandria database"}, "ground_state": {"method": "r²SCAN+rVV10", "program": "dft", "energy_above_hull_meV_per_atom": 14, "magnetic_order": "none"}, "notes_on_the_results": {"notes": ["The free electrons' plasma energy is 3.44 eV (4.1 at 5° from a, 3.6 along b and 2.5 nearly perpendicular to the ab plane). The plasmon is given for light polarised in the direction in which the crystal conducts best. That polarisation's ε₁ first rises through zero at 1.43 eV, but with an ε₂ of 4.4 that is too damped to count as a plasmon. With such a loss a zero counts only if its width is under a fifth of its energy, and this one's width is 0.47 eV. The lowest zero that is sharp, or has little loss, is the plasmon at 16.30 eV.", "Up to 8 eV, the mean ε₂ of the transitions between bands has local peaks of 8.7 at 1.9 eV and 9.1 at 4.6 eV. For light polarised in the direction in which the crystal conducts best, the ε₂ of the transitions between bands is already over 1 at 0.3 eV, the lowest energy that is looked at, so no onset is given. A clear window, in which it stays under 1 just above the plasmon, is looked for only where the plasmon lies under 5 eV.", "At 633 nm, by axis, ε is 2.7 + 7.5i along b, 4.8 + 7.5i at 34° from a and 5.2 + 11i at 53° from c. Depending on the polarisation, the reflectance runs from 27 to 40%, a contrast of 13 points.", "Between 0.5 and 5 eV, a small sphere of it in water absorbs with its most prominent peak at 1.30 eV, where its cross-section for each volume is 16 μm² per μm³ and ε is −2.5 + 4.8i for the polarisation that absorbs most. By 5 eV that cross-section has risen further, to 41. The sphere's plasmon needs ε₁ near −3.5 and a small ε₂.", "From 0.84 eV to 1.17 eV the crystal is hyperbolic: ε₁ is negative for one polarisation and positive for another, and in both larger in size than ε₂. The loss matters least at 0.94 eV, where ε is −12 + 5.4i along b and 7.7 + 3.3i perpendicular to the ab plane. Its lower end is set by the positive ε₁, and just beyond it ε is 3.9 + 4.2i perpendicular to the ab plane. Its upper end is set by the negative ε₁, and just beyond it ε is −5.4 + 5.5i along a."]}, "run_times": {"this_property": ["r²SCAN+rVV10 single point with independent-particle optics (8 atoms, 288 k-points, 144-point k-mesh for the optics, 127 bands, k·p interpolation between the k-points): 41 s on 16 vCPUs (AMD EPYC)."]}}